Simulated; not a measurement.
{"formula": "SnS", "space_group": "Pnma", "property": "the electronic and static permittivities, Born charges and optical vibrations at Γ", "method": {"name": "the dielectric response, starting from the crystal as relaxed in PBEsol", "program": "our DFT code", "run_in": "PBEsol", "as_run": ["Our DFT code calculated the response to a field and the vibrations at Γ by perturbation theory in PBEsol, for the relaxed crystal. The k-mesh may be coarse for the vibrations. It wasn't refined further, since a small error in their forces would change the static permittivity by under 4%."], "by_quantity": ["birefringence: PBEsol, of the electrons alone, at long wavelengths; in size", "refractive index: PBEsol, of the electrons alone, at long wavelengths"], "in_general": "Perturbation theory gives the electronic permittivity and, except in most magnets, the Born charges. Where it can't take the ground state's functional, another stands in. Harmonic vibrations give the ions' part. Against measurements, r²SCAN's electronic permittivity was typically 5% off (HSE06's 2%), at worst 31% high or 66% low, and the top frequency 3%. Across 120 crystals, r²SCAN's static permittivity was typically 4% off below 20, and 21% above. Our DFT code gives the electrons' response and force constants. A repeat uses VASP. Our own scripts take slopes where runs give only forces or Berry phases, impose symmetry and sum rules, find the modes, and apply Gonze and Lee's formulas.", "caveats": ["In our tests r²SCAN's ε∞ was 7% above measurement in GaAs, but 29% in Cu₂O, whose band edge has d states."]}, "caution": "Some of these results are doubtful; see the notes after them.", "structure": {"cell": {"a": 11.092, "b": 3.983, "c": 4.238}, "sites": [["Sn", "4c", 0.1184, 0.25, 0.1114], ["S", "4c", 0.3533, 0.25, 0.0253]], "relaxed_in": "PBEsol", "starting_structure": "a measured one from the Crystallography Open Database"}, "values": {"electronic_permittivity": 18.34, "static_permittivity": 44.9, "refractive_index": 4.282, "birefringence": 0.406, "lowest_optical_vibration_at_Γ_in_cm⁻¹": 39, "highest_vibration_at_Γ_without_the_longitudinal_shift_in_cm⁻¹": 275, "highest_vibration_at_Γ_with_the_longitudinal_shift_in_cm⁻¹": 275}, "notes_on_the_results": {"notes": ["Our DFT code calculated the response to a field and the vibrations at Γ by perturbation theory in PBEsol, for the relaxed crystal. The k-mesh may be coarse for the vibrations. It wasn't refined further, since a small error in their forces would change the static permittivity by under 4%.", "Electronic permittivity ε∞, with the ions held: 17.11 along a, 20.63 along b and 17.28 along c, with a mean of 18.34. Well below the gap and above the vibrations, the mean gives a refractive index of 4.282, and the birefringence is 0.406. Light that passes straight through the layers has indices of 4.157 and 4.542, which differ by 0.386. In PBEsol, whose gaps are usually too narrow, the least direct gap is only 0.65 eV, so the index and the figures that follow from it may be too large. In our tests r²SCAN's ε∞ was 7% above measurement in GaAs, but 29% in Cu₂O, whose band edge has d states.", "Born charges in e, as means over directions: Sn +3.91 (principal values +3.47, +3.98 and +4.27), S −3.91 (principal values −4.32, −4.27 and −3.13).", "Static permittivity, with the ions free and the cell held: 36.6 along a, 59.9 along b and 38.2 along c, with a mean of 44.9. For a field straight across the layers it is 36.6. Of the 26.6 that the ions add to the mean, 13.1 comes from the vibration at 139 cm⁻¹ (kinetic energy 79% S and 21% Sn), 6.17 from that at 181 cm⁻¹ (79% S and 21% Sn) and 5.13 from that at 172 cm⁻¹ (72% S and 28% Sn). The lowest vibration that adds 0.1 or more is at 65 cm⁻¹ (91% Sn), and adds 0.12. The polar vibrations' mean frequency, weighted by what each adds and taken over inverse squares, is 146 cm⁻¹.", "Optical vibrations at Γ, without the longitudinal shift, run from 39 to 275 cm⁻¹, and number 21. The lowest one's kinetic energy is 88% Sn and 12% S, and the highest one's 82% S and 18% Sn. With the field that a long polar wave brings, the polar vibrations reach 265 cm⁻¹ at most, so the highest frequency is still the 275 of one that isn't polar."], "on_the_method": {"caveats": ["In PBEsol, whose gaps are usually too narrow, the least direct gap is only 0.65 eV, so the index and the figures that follow from it may be too large."]}}, "run_times": {"this_calculation": ["Our DFT code, PBEsol DFPT Γ-point phonons, permittivity and Born charges with their ground state (8 atoms, 200 k-points, 5,184-point k-mesh for the field's response in a reduced basis): 14 min on 16 vCPUs (AMD EPYC)."]}}